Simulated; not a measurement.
{"formula": "C16H18CuN4O12", "space_group": "P-1", "property": "orbital make-up of the electronic states", "method": {"name": "r²SCAN+rVV10, with Löwdin's projections of the states", "program": "our DFT code", "known_error": "In our tests on 61 crystals, our DFT code and VASP agreed within 0.05 eV on a centre and 1 point on a share nine times in ten, but another choice of orbitals often changes a share by 10 to 60% of itself, and typically moves a centre by 0.1 eV, or by 0.3 for an early metal's d and 0.7 for a metal's p."}, "notes": ["Our DFT code projects the states on free atoms' orbitals, made orthogonal by Löwdin's method, and our own script averages over energy, so counts and shares are approximate.", "A shell's centre is the mean energy of the middle 80% of its filled states, over all its element's atoms, and its marks are the means around their 10% and 90% points. Its count includes its share of the bonds, so a formally empty shell has one too.", "Energies are from the valence-band top, and states are counted down to −12 eV. A shell may have gaps between its marks, so its centre is a mean and needn't be a level. Weight in a distant band can pull a mark far out, and the centre too.", "The shares of the highest filled and the lowest empty state are means over any states that are degenerate with them. Those within 0.3 eV can differ, since a flatter band nearby can outweigh that state.", "The rest of the states lies in shells that aren't named, such as most elements' outer s, or in no orbital, as between the atoms. Most metals' empty p shells aren't projected on, so their neighbours' counts and shares take in part of that weight.", "The remaining notes are on the crystal's structure and ground state.", "r²SCAN binds monovalent Cu in oxides too weakly against divalent Cu and the metal, by about 0.1 eV for each Cu atom in our test against measurement. So it makes Cu₂O unstable against CuO and Cu, though the real one is stable.", "Without a U, the gap in r²SCAN+rVV10 of a compound with moments on an open d shell can be several times too narrow.", "r²SCAN+rVV10 can choose the wrong magnetic order, or give one to a crystal that really has none."], "caution": "Some of these results are doubtful; see the notes after them.", "structure": {"cell": {"a": 6.648, "b": 6.611, "c": 10.76, "alpha": 77.11, "beta": 75.33, "gamma": 82.01}, "sites": [["N", "2i", 0.3276, 0.3559, 0.1215], ["N", "2i", 0.4271, 0.7881, 0.4619], ["H", "2i", 0.0776, 0.4108, 0.8529], ["H", "2i", 0.0892, 0.3482, 0.499], ["H", "2i", 0.1528, 0.8213, 0.6009], ["H", "2i", 0.2407, 0.3872, 0.052], ["H", "2i", 0.2925, 0.2902, 0.8776], ["H", "2i", 0.2928, 0.2362, 0.6737], ["H", "2i", 0.3278, 0.7056, 0.7865], ["H", "2i", 0.3409, 0.8393, 0.3893], ["H", "2i", 0.471, 0.2789, 0.0972], ["Cu", "1a", 0, 0, 0], ["C", "2i", 0.1085, 0.9532, 0.2307], ["C", "2i", 0.2401, 0.3967, 0.2395], ["C", "2i", 0.2567, 0.3174, 0.473], ["C", "2i", 0.2996, 0.8594, 0.1391], ["C", "2i", 0.3187, 0.7757, 0.5862], ["C", "2i", 0.3643, 0.3325, 0.3424], ["C", "2i", 0.3653, 0.2562, 0.5703], ["C", "2i", 0.4203, 0.7138, 0.6874], ["O", "2i", 0.0469, 0.9731, 0.8189], ["O", "2i", 0.0612, 0.4838, 0.2688], ["O", "2i", 0.117, 0.9526, 0.3448], ["O", "2i", 0.1488, 0.3327, 0.9208], ["O", "2i", 0.2795, 0.8639, 0.0241], ["O", "2i", 0.4536, 0.7866, 0.1851]], "relaxed_in": "r²SCAN+rVV10", "starting_structure": "a measured one from the Crystallography Open Database"}, "values": {"filled_shells": {"N 2p": {"electrons_per_atom": 3.5, "centre_eV": -6.69, "lower_mark_eV": -10.5, "upper_mark_eV": -2.1}, "H 1s": {"electrons_per_atom": 0.5, "centre_eV": -7.61, "lower_mark_eV": -10.5, "upper_mark_eV": -4.9}, "Cu 3d": {"electrons_per_atom": 9.2, "centre_eV": -1.93, "lower_mark_eV": -4.3, "upper_mark_eV": -0.4}, "C 2p": {"electrons_per_atom": 2.3, "centre_eV": -6.3, "lower_mark_eV": -10.0, "upper_mark_eV": -2.9}, "O 2p": {"electrons_per_atom": 4.8, "centre_eV": -4.25, "lower_mark_eV": -8.2, "upper_mark_eV": -1.6}}, "shares_within_0.3_eV_of_the_valence_band_top_percent": {"Cu 3d": 68, "O 2p": 27, "C 2p": 1, "the rest": 4}, "shares_within_0.3_eV_of_the_conduction_band_bottom_percent": {"C 2p": 62, "N 2p": 26, "O 2p": 7, "Cu 3d": 2, "the rest": 3}, "shares_of_the_highest_filled_state_percent": {"Cu 3d": 67, "O 2p": 28, "C 2p": 1, "the rest": 4}, "shares_of_the_lowest_empty_state_percent": {"C 2p": 63, "N 2p": 29, "O 2p": 5, "the rest": 3}, "other_spins_edge_below_the_valence_band_top_eV": 0.36, "other_spins_edge_above_the_conduction_band_bottom_eV": 0.0, "top_and_bottom_have_opposite_spins": true}, "ground_state": {"method": "r²SCAN+rVV10", "program": "our DFT code", "energy_above_hull_meV_per_atom": 159, "magnetic_order": "ferromagnetic", "kind_of_order_is_decided_in_this_method": false}, "notes_on_the_results": {"notes": ["What a shell has below the lowest energy that is counted, as in the 2s bands of N, O and F, is left out, so its count can be short. That limit may run through a band here, so the marks and centres of N 2p, H 1s and C 2p may depend on it.", "The remaining notes are on the crystal's structure and ground state.", "Its volume ends 7% smaller than in the measured structure from which it began. The calculation leaves out thermal and zero-point expansion.", "The magnetic order is undecided, since the lowest states are too close to rank with confidence."]}, "run_times": {"this_property": ["Our DFT code, r²SCAN+rVV10 single point with density of states (51 atoms, 48 k-points, 486-point k-mesh for the density of states, spin-polarised): 8.8 min on 16 vCPUs (Intel Xeon)."]}}